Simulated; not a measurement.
{"formula": "Lu2Ge2O7", "space_group": "P-1", "property": "point defect", "of": {"defect": "Ge vacancy", "site": ["Ge", "2i", 0.298, 0.3336, 0.7299]}, "method": {"name": "HSE06 supercell at one k-point, with the atoms held where r²SCAN left them after a search in PBEsol, and corrected for its size", "program": "VASP 6.6.1, with our DFT code for the band gap and the permittivities, and pydefect 0.10.1 for the correction"}, "notes": ["At a charge of −2 or above, the vacancy's holes can bond the anions around it in many ways. So further starting structures brought those anions together, or moved one towards the empty site. The most promising new structures, if any, were also relaxed in r²SCAN, and count where it finds them clearly lower. A still lower one isn't ruled out.", "Only the nearest neighbours are listed, so longer bonds may be left out.", "The remaining notes are on the crystal's structure and ground state.", "The gap in r²SCAN is typically 20 to 30% too narrow, by our tests."], "caution": "Some of these results are doubtful; see the notes after them.", "values": {"host_band_gap_eV": 5.3, "stable_charges": [3, 2, 0, -2, -4], "further_charges_may_be_stable": true, "transition_levels": [{"charges": "+3/+2", "above_valence_band_eV": 0.8, "below_conduction_band_eV": 4.5}, {"charges": "+2/0", "above_valence_band_eV": 1.85, "below_conduction_band_eV": 3.45}, {"charges": "0/-2", "above_valence_band_eV": 2.54, "below_conduction_band_eV": 2.77}, {"charges": "-2/-4", "above_valence_band_eV": 2.98, "below_conduction_band_eV": 2.32}]}, "structure": {"cell": {"a": 6.583, "b": 6.795, "c": 6.824, "alpha": 83.87, "beta": 63.16, "gamma": 82.19}, "sites": [["Lu", "2i", 0.2313, 0.4462, 0.2434], ["Lu", "2i", 0.2447, 0.8444, 0.8366], ["Ge", "2i", 0.2302, 0.9387, 0.3514], ["Ge", "2i", 0.298, 0.3336, 0.7299], ["O", "2i", 0.0385, 0.9008, 0.6403], ["O", "2i", 0.1369, 0.1613, 0.9271], ["O", "2i", 0.1435, 0.4632, 0.5959], ["O", "2i", 0.2555, 0.7657, 0.1692], ["O", "2i", 0.3516, 0.5114, 0.87], ["O", "2i", 0.3921, 0.1442, 0.2453], ["O", "2i", 0.4481, 0.7937, 0.4518]], "relaxed_in": "r²SCAN", "starting_structure": "a calculated one from the Open Quantum Materials Database"}, "ground_state": {"method": "r²SCAN", "program": "our DFT code", "energy_above_hull_meV_per_atom": 46, "magnetic_order": "none"}, "notes_on_the_results": {"notes": ["Charges from +4 to −4 were calculated, in a supercell of 88 atoms whose images lie 9.9 Å apart. There, at one mean-value k-point, away from Γ, VASP relaxed 74 defect structures with PBEsol, and then, with r²SCAN, the best at each charge that the defect held. A relaxation stops, often at its first step in the second functional, once it is predicted to gain under 4 meV more in the first or 8 meV in the second, and that gain is counted. One that runs out of steps may have up to 50 meV left. The size correction (after Kumagai and Oba) uses a static permittivity of 11.0 to 14.9 by axis. Of two sites it is on the one that is lowest at a charge of −4, by 1.06 eV in PBEsol. Its other charges were started only there, and on another site its levels may differ.", "VASP then ran HSE06 on eight of the defect's structures and on the perfect cell, with the atoms held. Those are the states that were stable in r²SCAN or might become so, and the hybrid hasn't tested any other charge. The valence-band top is the perfect cell's highest level, moved by r²SCAN's step from its k-point to the true top, and the gap of 5.3 eV is HSE06's by our DFT code.", "As the Fermi level rises through the gap, the defect's charge goes from +3 to +2, then 0, then −2, then −4. (+3/+2) lies 0.80 eV above the valence-band top and 4.50 eV below the conduction-band bottom. (+2/0) lies 1.85 eV above the valence-band top and 3.45 eV below the conduction-band bottom. It takes more than one electron at once (negative U), and there the charge +1 lies 0.17 eV higher. (0/−2) lies 2.54 eV above the valence-band top and 2.77 eV below the conduction-band bottom. It takes more than one electron at once (negative U), and there the charge −1 lies 0.31 eV higher. (−2/−4) lies 2.98 eV above the valence-band top and 2.32 eV below the conduction-band bottom. It takes more than one electron at once (negative U), and there the charge −3 lies 0.21 eV higher.", "Counting from the valence-band top, the study from r²SCAN's energies, in the same gap, has (+3/+2) at 1.06 eV; (+2/+1) at 1.55 eV; (+1/0) at 1.80 eV; (0/−2) at 2.45 eV; (−2/−3) at 2.85 eV; (−3/−4) at 2.86 eV.", "At a charge of −4, its 4 nearest O (at first 1.74 to 1.78 Å away) move about 0.15 Å outwards. At a charge of −2, one O atom nearby moves 3.6 Å, into the empty site, and then has 1 O at 1.46 Å. At a charge of 0, one O atom nearby moves 1.9 Å, and then has 1 Ge at 2.02 Å and 3 Lu at 2.28 to 2.38 Å, while one other O atom moves 1.5 Å towards the site, and 3 atoms have between them formed 2 O–O bonds of 1.45 to 1.48 Å. At a charge of +2, one O atom nearby moves 1.6 Å, into the empty site, and then has 2 O at 1.40 to 1.47 Å, while one other O atom moves 1.4 Å towards the site, and 4 atoms have between them formed 3 O–O bonds of 1.40 to 1.47 Å. At a charge of +3, with one unpaired electron and 84% of the atoms' spin on three O, one O atom nearby moves 1.8 Å, and then has 1 O at 1.33 Å, while 3 other O atoms move 1.1 to 1.5 Å, and 4 atoms have between them formed 2 O–O bonds of 1.23 to 1.33 Å.", "At a charge of +1, HSE06 leaves a force of 1.8 eV/Å, net of any in the perfect cell, on an atom of a localised state that misses being stable by 0.17 eV, so that state might gain up to some tenths of an eV by relaxing.", "The study in r²SCAN has these doubts, which the hybrid hasn't tested. With the Fermi level at the conduction-band bottom, Lu on Ge's site and a distant vacancy of Lu together cost 0.7 eV less, so there this vacancy may turn into such a pair.", "In the study in r²SCAN, the last hole at a charge of +3 is bound hardly more deeply, if at all, than one that traps itself in the perfect crystal, which gains 0.93 eV with its self-interaction avoided. So it may belong or pass to the host, and that charge may not be stable. HSE06 often makes so wide a gap too narrow, by a few tenths of an eV or, in the widest, by over 2 eV, so levels may lie further from one edge or both than is given, and one just inside the true gap may be missed.", "The remaining notes are on the crystal's structure and ground state.", "The crystal's relaxation began in space group P1 with 22 atoms in the primitive cell, and ended within 0.03 Å of the higher symmetry of space group P-1.", "The crystal lies 46 meV per atom above another structure of this formula, one built by analogy with a form of Ho₂Ge₂O₇, in space group Fd-3m.", "Another structure of this formula, a measured one (COD 1563634) in space group P4_12_12, lies 28 meV per atom below the crystal."], "on_the_method": {"known_error": "This sort of defect wasn't checked systematically, but donors' levels deeper than 0.1 eV were 0.3 eV from measured ones on average, and anion vacancies' 0.5 eV."}}, "run_times": {"this_property": ["Our DFT code, r²SCAN single point (22 atoms, 36 k-points): 20 s on 4 vCPUs (AMD EPYC).", "Our DFT code, r²SCAN single point (22 atoms, 180 k-points): 25 s on 16 vCPUs (AMD EPYC).", "Our DFT code, HSE06 single point with band energies (22 atoms, 3×3×3 k-mesh, bands at 1 k-point): 1.9 min on 16 vCPUs (AMD EPYC).", "Our DFT code, r²SCAN single point with band energies (22 atoms, 80 k-points, bands at 4 k-points): 16 s on 16 vCPUs (AMD EPYC).", "Our DFT code, r²SCAN DFPT Γ-point phonons, permittivity and Born charges with their ground state (22 atoms, 36 k-points, further k-points of its own for the field's response): 54 s on 16 vCPUs (AMD EPYC).", "pydefect, finite-size charge corrections, 78 runs: 2 to 3 s each on 4 vCPUs, summing to 2.8 min.", "Its runs, timed or not, include those on the perfect crystal, and the semilocal search for the defect's structures."]}}